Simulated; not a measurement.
{"formula": "BaCoRhGe2", "space_group": "I-4m2", "property": "Bader charges", "method": {"name": "r²SCAN, with Bader's analysis of the density", "program": "our DFT code", "known_error": "In our tests on over 100 crystals, our DFT code's and VASP's mean charges of an element differed by 0.01 e in the median, and by about 0.3 e at most, in perchlorates, where our DFT code's match a calculation with all the electrons."}, "notes": ["A Bader charge is not an oxidation state: in a salt it's usually smaller, and in an alloy it also counts how the atoms share the space.", "Our own script averages the atoms' charges, and gives any maximum of the density on a bond between two like atoms of a non-metal or metalloid to those atoms.", "Electrons between the atoms, as in an electride, count as an atom's unless the density has a maximum there.", "The remaining notes are on the crystal's structure and ground state.", "r²SCAN puts the magnetic metals Cr, Fe and Co too low in energy beside many of their compounds, so one that has been made can seem unstable, most of all where that element is among its competing phases."], "caution": "The crystal's structure or ground state is in some doubt; see the notes after the results.", "values": {"mean_charges_e": {"Ba": 1.28, "Co": -0.08, "Rh": -0.66, "Ge": -0.27}, "mean_basin_volumes_Å3": {"Ba": 26.1, "Co": 14.6, "Rh": 19.9, "Ge": 21.2}}, "structure": {"cell": {"a": 4.089, "c": 12.309}, "sites": [["Ba", "2a", 0, 0, 0], ["Co", "2c", 0, 0.5, 0.25], ["Rh", "2d", 0, 0.5, 0.75], ["Ge", "4e", 0, 0, 0.3484]], "relaxed_in": "r²SCAN", "starting_structure": "a calculated one from the Open Quantum Materials Database"}, "ground_state": {"method": "r²SCAN", "program": "our DFT code", "energy_above_hull_meV_per_atom": 56, "magnetic_order": "antiferromagnetic", "kind_of_order_is_decided_in_this_method": false}, "notes_on_the_results": {"notes": ["The remaining notes are on the crystal's structure and ground state.", "The magnetic order is undecided, since the lowest states are too close to rank with confidence. Only some starts reach its moments, and DFT often gives such a metal moments that the real one lacks, so this one's may not be real."]}, "run_times": {"this_property": ["Our DFT code, r²SCAN single point with Bader charges (10 atoms, 576 k-points, spin-polarised): 87 s on 16 vCPUs (AMD EPYC)."]}}